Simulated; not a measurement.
{"formula": "Ag2PdBr8", "space_group": "C2/m", "property": "effective masses", "method": {"name": "r²SCAN+rVV10 without spin–orbit coupling or phonons, as the bare bands' conductivity masses, averaged over each edge's carriers at 300 K", "program": "The DFT code and BoltzTraP2 26.3.1"}, "notes": ["A carrier's mass is the harmonic mean over directions.", "The distance to the next band is the least at one k-point, among the states within 0.1 eV of the edge.", "Coordinates of k are in the reciprocal axes of the conventional cell."], "caution": "Some of these results are doubtful; see the notes after them.", "structure": {"cell": {"a": 10.761, "b": 10.017, "c": 6.828, "beta": 113.5}, "sites": [["Ag", "4i", 0.1464, 0, 0.5675], ["Pd", "2a", 0, 0, 0], ["Br", "4i", 0.2404, 0, 0.2729], ["Br", "4i", 0.4086, 0, 0.8245], ["Br", "8j", 0.0653, 0.1764, 0.8028]], "relaxed_in": "r²SCAN+rVV10", "starting_structure": "a calculated one from the Alexandria database"}, "values": {"electron_mass_mₑ": 1.7, "electron_masses_by_direction_mₑ": {"at 24° from [101]": 0.81, "at 3° from [10−1]": 3.2, "along b": 4.1}, "electron_mass_within_layers_mₑ": 1.3, "electron_density_of_states_mass_mₑ": 3.1, "effective_density_of_conduction_states_at_300_K_per_cm3": 1.4e+20, "conduction_bottom_at": "near k = (0.86, 0.02, −0.18)", "distance_to_the_next_conduction_band_eV": 0.23, "hole_mass_mₑ": 2.9, "hole_masses_by_direction_mₑ": {"at 8° from a": 2.2, "along b": 2.4, "at 8° from the normal to the ab plane": 6.8}, "hole_mass_within_layers_mₑ": 3.3, "hole_density_of_states_mass_mₑ": 4.8, "effective_density_of_valence_states_at_300_K_per_cm3": 2.6e+20, "valence_top_at": "near k = (0.05, 0, 0.27)", "distance_to_the_next_valence_band_eV": 0.01}, "ground_state": {"method": "r²SCAN+rVV10", "program": "dft", "energy_above_hull_meV_per_atom": 82, "magnetic_order": "none"}, "notes_on_the_results": {"notes": ["The gap of these bands, 0.53 eV, is well under HSE06's with spin–orbit coupling, 1.27, so their edges may be other states than the real ones, or have other shapes.", "The remaining notes are on the crystal's structure and ground state.", "The crystal's relaxation moved far from the starting structure.", "In our tests on compounds of Rh, Ir, Pd, Pt or Au with oxygen or a halogen, so narrow a gap in r²SCAN+rVV10 was typically 45 to 65% narrower than HSE06's, which may itself be too wide."], "on_the_method": {"known_error": "These bands' gap is far from HSE06's, which our tests don't cover, and a light band's mass can then be off by a factor of two or more."}}, "run_times": {"this_property": ["r²SCAN+rVV10 single point with band energies, 5 runs (11 atoms, 75 k-points): from 10 s (bands at 292 k-points) to 32 s (bands at 320 k-points) on 16 vCPUs, summing to 92 s.", "r²SCAN+rVV10 single point with band energies (11 atoms, 75 k-points, bands at 2 k-points): 23 s on 4 vCPUs (Intel Xeon).", "BoltzTraP2, band interpolation and Boltzmann transport (11 atoms, 6 bands, 566 irreducible k-points): 7 s on 4 vCPUs (AMD EPYC).", "Together these used 27 vCPU-minutes."]}}